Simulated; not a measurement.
{"formula": "CaLa2ZrO6", "space_group": "R3", "property": "phonon spectrum", "method": {"name": "harmonic phonons by finite displacements in r²SCAN", "program": "The DFT code for the forces and phonopy 4.13 for the interpolation, with our own scripts for the force constants and sums", "known_error": "In our tests of r²SCAN on insulators without moments, the highest optical frequency at Γ, without any longitudinal shift, was typically 1.3% from the measured one (91 crystals) and the entropy at 298 K 1.2% (62), with nine in ten within about 6 and 4%, but one soft polar mode was 30% too low."}, "notes": ["The force constants are from frozen waves at 4 distinct wavevectors, on a superlattice that is at least 11 Å across.", "The LO–TO splitting is from Born charges and ε∞ found by perturbation theory with r²SCAN.", "The optical frequencies at Γ are without the shift of the longitudinal modes.", "The sums over the modes are given whether or not the crystal survives to each temperature, and leave out anharmonicity and thermal expansion.", "An instability between the calculated wavevectors could be missed, as could a weak one to a uniform strain.", "The Debye temperature is that of a Debye spectrum with the same mean frequency, and can lie far from the usual one, which rests on the sound waves.", "The dispersion's lines are in the reciprocal axes of the conventional cell, and run from Γ up to the wave that doubles the primitive cell. A point with * is interpolated, which is least sure for the lowest branches, and can make a real mode imaginary. At ζ = 0 the longitudinal modes have their shift for that direction.", "Wavevectors q are in the reciprocal axes of the conventional cell.", "The remaining notes are on the crystal's structure and ground state.", "The gap in r²SCAN is typically 20 to 30% too narrow, by our tests."], "values": {"has_imaginary_modes": false, "highest_frequency_cm-1": 658, "optical_frequencies_at_gamma_cm-1": [113, 133, 133, 155, 166, 166, 215, 215, 245, 245, 256, 279, 279, 289, 312, 313, 313, 333, 393, 393, 440, 459, 459, 482, 482, 493, 651], "highest_longitudinal_frequency_at_gamma_cm-1": 654, "frequencies_at_zone_boundary_cm-1": {"q = (0, 1/2, 1)": [66, 83, 86, 98, 104, 128, 159, 171, 177, 191, 203, 232, 238, 257, 278, 282, 289, 302, 323, 357, 372, 378, 430, 454, 457, 463, 506, 523, 579, 652], "q = (1/2, 0, 1/2)": [68, 73, 83, 91, 106, 115, 172, 177, 185, 195, 202, 241, 250, 259, 263, 273, 292, 302, 320, 331, 362, 378, 427, 449, 460, 472, 511, 527, 596, 657], "q = (0, 0, 3/2)": [79, 86, 86, 97, 98, 98, 189, 189, 196, 210, 210, 235, 258, 258, 271, 271, 287, 324, 344, 344, 377, 377, 428, 450, 450, 483, 483, 497, 587, 654]}, "dispersion_cm-1": {"(ζ, 0, 0)": {"ζ = 0": [0, 0, 0, 113, 133, 134, 155, 166, 187, 215, 216, 245, 250, 256, 279, 281, 289, 312, 313, 333, 387, 393, 440, 443, 459, 468, 482, 493, 630, 651], "ζ = 3/4*": [68, 72, 91, 98, 105, 117, 170, 185, 193, 196, 204, 237, 257, 264, 266, 279, 290, 309, 326, 343, 366, 382, 435, 450, 456, 465, 500, 513, 588, 653], "ζ = 3/2": [66, 83, 86, 98, 104, 128, 159, 171, 177, 191, 203, 232, 238, 257, 278, 282, 289, 302, 323, 357, 372, 378, 430, 454, 457, 463, 506, 523, 579, 652]}, "(ζ, ζ, 0)": {"ζ = 0": [0, 0, 0, 113, 133, 134, 155, 166, 187, 215, 216, 245, 250, 256, 279, 281, 289, 312, 313, 333, 387, 393, 440, 443, 459, 468, 482, 493, 630, 651], "ζ = 1/3*": [73, 76, 84, 93, 103, 106, 163, 176, 192, 195, 212, 233, 239, 259, 269, 280, 287, 309, 323, 348, 361, 377, 426, 442, 455, 466, 511, 539, 582, 655], "ζ = 1/2": [66, 83, 86, 98, 104, 128, 159, 171, 177, 191, 203, 232, 238, 257, 278, 282, 289, 302, 323, 357, 372, 378, 430, 454, 457, 463, 506, 523, 579, 652]}, "(0, 0, ζ)": {"ζ = 0": [0, 0, 0, 114, 133, 133, 166, 166, 193, 215, 215, 245, 245, 278, 279, 279, 310, 313, 313, 332, 379, 393, 393, 459, 459, 482, 482, 490, 589, 654], "ζ = 3/4*": [52, 55, 74, 105, 115, 120, 176, 183, 185, 212, 214, 247, 252, 254, 276, 279, 301, 323, 326, 326, 387, 388, 409, 452, 455, 483, 484, 492, 588, 654], "ζ = 3/2": [79, 86, 86, 97, 98, 98, 189, 189, 196, 210, 210, 235, 258, 258, 271, 271, 287, 324, 344, 344, 377, 377, 428, 450, 450, 483, 483, 497, 587, 654]}}, "density_of_states": {"bin_width_cm-1": 40, "percent_of_modes": [0, 5, 13, 2, 13, 7, 12, 10, 5, 7, 3, 10, 5, 2, 3, 1, 3]}, "mean_frequency_cm-1": 295, "mean_frequency_by_element_cm-1": {"Ca": 254, "La": 128, "Zr": 230, "O": 368}, "debye_temperature_of_the_mean_frequency_K": 566, "widest_gap_cm-1": 38, "branch_groups": [{"branches": 6, "range_cm-1": [0, 134], "kinetic_energy_percent": {"La": 75, "O": 12}}, {"branches": 5, "range_cm-1": [155, 216], "kinetic_energy_percent": {"O": 52, "Zr": 23, "La": 17}}, {"branches": 17, "range_cm-1": [228, 539], "kinetic_energy_percent": {"O": 75, "Ca": 14}}, {"branches": 1, "range_cm-1": [577, 630], "kinetic_energy_percent": {"O": 89}}, {"branches": 1, "range_cm-1": [651, 658], "kinetic_energy_percent": {"O": 98}}], "zero_point_energy_meV_per_atom": 54.8, "vibrational_free_energy_meV_per_atom": {"50 K": 55, "100 K": 53, "200 K": 41, "298 K": 22, "600 K": -77, "1000 K": -264}, "vibrational_entropy_J_per_K_mol_atoms": {"50 K": 1.8, "100 K": 6.1, "200 K": 15.3, "298 K": 22.9, "600 K": 38.6, "1000 K": 50.9}, "isochoric_heat_capacity_J_per_K_mol_atoms": {"50 K": 3.7, "100 K": 9.4, "200 K": 17.1, "298 K": 20.6, "600 K": 23.7, "1000 K": 24.5}, "isochoric_specific_heat_at_298_K_J_per_g_K": 0.408, "mean_on_site_force_constant_N_per_m": {"Ca": 167, "La": 185, "Zr": 359, "O": 147}, "rms_displacement_along_one_axis_at_298_K_Å": {"Ca": 0.074, "La": 0.078, "Zr": 0.065, "O": 0.092}, "rms_displacement_along_one_axis_at_0_K_Å": {"Ca": 0.044, "La": 0.035, "Zr": 0.033, "O": 0.06}, "rms_displacement_by_axis_at_298_K_Å": {"Ca": {"c": 0.08, "perpendicular to c": 0.072}, "La": {"c": 0.087, "perpendicular to c": 0.074}, "Zr": {"c": 0.071, "perpendicular to c": 0.062}, "O": {"c": 0.101, "perpendicular to c": 0.087}}}, "structure": {"cell": {"a": 5.931, "c": 14.764}, "sites": [["Ca", "3a", 0, 0, 0], ["La", "3a", 0, 0, 0.2303], ["La", "3a", 0, 0, 0.7289], ["Zr", "3a", 0, 0, 0.5032], ["O", "9b", 0.0011, 0.3946, 0.7703], ["O", "9b", 0.0302, 0.7411, 0.5982]], "relaxed_in": "r²SCAN", "starting_structure": "a calculated one from the Alexandria database"}, "ground_state": {"method": "r²SCAN", "program": "dft", "energy_above_hull_meV_per_atom": 23, "magnetic_order": "none"}, "notes_on_the_results": {"notes": ["The zone's boundary is listed only where a wave doubles the cell. The softest mode there has 68% of its kinetic energy on La, 16% on O and 11% on Zr."]}, "run_times": {"this_property": ["r²SCAN single point, 93 runs: from 18 s (10 atoms, 4×4×4 k-mesh) to 47 s (20 atoms, 32 k-points) on 4 vCPUs (Intel Xeon), summing to 55 min.", "r²SCAN DFPT permittivity and Born charges with their ground state (10 atoms, 4×4×4 k-mesh, further k-points of its own for the field's response): 11 s on 16 vCPUs (Intel Xeon).", "phonopy, phonon spectrum and thermal properties from given force constants (10 atoms): 4 s on 4 vCPUs (AMD EPYC).", "phonopy, phonon density of states from given force constants (10 atoms): 2 s on 4 vCPUs (AMD EPYC).", "phonopy, phonon dispersion from given force constants (10 atoms): 1 s on 4 vCPUs (AMD EPYC).", "Together these used 3.7 vCPU-hours."]}}